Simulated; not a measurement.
{"formula": "Ag2AuGaF6", "space_group": "C2/m", "property": "large polarons", "method": {"name": "r²SCAN, by Fröhlich's model and Feynman's solution of it, from the band masses, the Born charges and the vibrations at Γ", "program": "dft", "known_error": "In our tests on six simple semiconductors and halides, the electrons' coupling lay within 20% of the value that follows from measurements in five (listed by Devreese, arXiv:cond-mat/0004497) and was half of it in CuCl (whose measured phonon we took from memory), and holes, edges of d or f bands and compounds of Pb, Bi or Po weren't tested."}, "notes": ["Spin–orbit coupling is left out. Where an edge is made of the levels of Au, other than s levels, it can change that carrier's mass severalfold, and the other values change with the mass.", "Masses are in electron masses, at the polar phonons' energy from each band edge, and α is the Fröhlich coupling. The model leaves out short-range forces, which can trap a carrier whatever its α.", "Here k is in the reciprocal vectors of the cell that is given.", "The remaining notes are on the crystal's structure and ground state.", "r²SCAN puts Cu's and Ag's filled d levels too high, so such a compound's gap is typically 1 to 2 eV too narrow, and can close."], "values": {"electron_frohlich_coupling": 2.96, "electron_polaron_binding_meV": 102, "electron_polaron_mass_m_e": 1.9, "hole_frohlich_coupling": 5.31, "hole_polaron_binding_meV": 192, "hole_polaron_mass_m_e": null, "mean_longitudinal_polar_phonon_meV": 34}, "structure": {"cell": {"a": 6.992, "b": 8.442, "c": 5.07, "beta": 110.9}, "sites": [["Ag", "4g", 0, 0.1729, 0], ["Au", "2c", 0, 0, 0.5], ["Ga", "2d", 0, 0.5, 0.5], ["F", "4i", 0.3069, 0, 0.6992], ["F", "8j", 0.1534, 0.3425, 0.7432]], "relaxed_in": "r²SCAN", "starting_structure": "a calculated one from the Alexandria database"}, "ground_state": {"method": "r²SCAN", "program": "dft", "energy_above_hull_meV_per_atom": 42, "magnetic_order": "none"}, "notes_on_the_results": {"notes": ["ε∞ is 3.73 and ε₀ is 7.56, and 1/ε∞ − 1/ε₀, as a mean over directions, is 0.138. The longitudinal polar modes that screen most lie between 15 and 68 meV. One mean stands for them only roughly.", "Electrons, at Γ: the conductivity mass is 0.95, and α uses ⟨√m⟩² = 1.0. Summed over the polar modes, α is 2.96, and with a mean phonon of 33 meV the length √(ħ/2mω) is 10.5 Å. The polaron is bound by 102 meV, and its mass is 1.9. With the band's anisotropy, the coupling is taken to add to the polaron's mass as α = 3.27 would in a round band. By direction and band, the masses run from about 0.53 to 2.0 or more, so one mass stands for them only roughly.", "Holes, at a point near k = (0.21, 0, 0.16): the conductivity mass is 2.6, and α uses ⟨√m⟩² = 3.1. Summed over the polar modes, α is 5.31, and with a mean phonon of 33 meV the length √(ħ/2mω) is 6.1 Å. The polaron is bound by 192 meV, and its mass is 21. With the band's anisotropy, the coupling is taken to add to the polaron's mass as α = 6.20 would in a round band. By direction and band, the masses run from about 1.4 to 9.8 or more, so one mass stands for them only roughly. The polaron's mass counts as no value, since at so strong a coupling it rises steeply with any error in α, and the carrier may trap itself. Another valley at the zone-boundary point k = (1, 0, −0.5), 0.06 eV further from the gap, is left out."]}, "run_times": {"this_property": ["r²SCAN DFPT Γ-point phonons, permittivity and Born charges with their ground state (10 atoms, 96 k-points, further k-points of its own for the field's response): 46 s on 16 vCPUs (AMD EPYC).", "r²SCAN single point with band energies, 5 runs (10 atoms, 80 k-points): from 5 s (bands at 1 k-point) to 16 s (bands at 105 k-points) on 4 vCPUs (AMD EPYC), summing to 42 s.", "r²SCAN single point with band energies (10 atoms, 80 k-points, bands at 197 k-points): 10 s on 16 vCPUs (AMD EPYC).", "Together these used 18 vCPU-minutes."]}}